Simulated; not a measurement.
{"title": "On α-AlF₃(11-20), one Al atom takes 2 Cl in exchange for the surface's halide", "sort": "ligand exchange", "process": "A model of a step in thermal atomic layer etching. Materials and reagents are varied systematically, so this pair needn't be a known or workable etch.", "surface": "α-AlF₃(11-20). The reacting atom is one of the top Al atoms, chosen for its low coordination. It starts with 5 F as neighbours, of which 1 F is terminal.", "notation": "Each energy is that of its equation's right side less the left, so it's negative where energy is released. What isn't in square brackets is a gas.", "series": [{"series": "On fluorides and fluorinated surfaces, a metal atom takes 2 Cl in exchange for the surface's halide", "what_changes": "the surface", "here": "α-AlF₃(11-20)"}, {"series": "On surfaces of AlF₃, a metal atom takes 2 Cl in exchange for the surface's halide", "what_changes": "the face or the site", "here": "α-AlF₃(11-20)"}, {"series": "On α-AlF₃(11-20), one Al atom takes 2 of an anionic ligand in exchange for the surface's halide", "what_changes": "the ligand", "here": "Cl"}, {"series": "On α-AlF₃(11-20), one Al atom takes one Cl after another", "what_changes": "their number", "here": 2}], "method": {"slab": "The slab was cut from the crystal, at r²SCAN+rVV10's lattice, as a stoichiometric and nonpolar one whose ending the learned potential PET-MAD chose. Both its sides were relaxed in r²SCAN+rVV10 before its lowest atoms were held. For this record DFT relaxed all but the 20 held atoms of the slab's 128 (Al₃₂F₉₆), in a periodic cell of 11.85 by 12.49 Å at 69° (1.39 nm²) that is 30 Å high.", "dft": "Plane-wave PAW DFT in our DFT code, with a cutoff of 570 eV (around which the plane waves fade out), the Γ point alone, Gaussian smearing of 0.02 eV and a dipole correction. Each gas is one molecule in a box, at the same cutoff. Structures were converged on r²SCAN+rVV10's own forces, to 0.03 eV/Å unless a doubt says otherwise, by our optimiser, in which a learned potential only chooses the next point. Each energy is then a single point with a search for lower electronic states, magnetic ones included. The values in HSE06-D3(BJ), rev-vdW-DF2, RPBE and ωB97M-V are such single points on r²SCAN+rVV10's structures, and not those methods' own minima or saddles. RPBE has no dispersion term, so can put a state that dispersion binds, as it does a large adsorbed molecule, far too high.", "search": "Each changed surface was searched with the potential PET-MAD-S 1.6, learned from r²SCAN without spin, with D3(BJ) added, in 144 to 480 relaxations from random starts, short hot dynamics, ligands placed anew and hops of anions. Only forms in which every ligand is whole and bonded to the reacting atom, and no other metal atom has moved by over 1.6 Å, were counted. Those counts include a deeper search, from new starts and with more moves of anions, for the surface with 2 Cl on its Al atom and 2 F fewer and the surface without its Al atom and 3 F. The vacancy was also searched without the limit on moves. Molecules' shapes and spins were searched with the learned potential OrbMol-v2. DFT relaxed the lowest one or few of each, and its own lowest is given. A lower form may exist.", "crystal": "The bulk crystal is AlF₃ in the space group R-3c, relaxed in r²SCAN+rVV10, with a 5×5×5 mesh of k-points."}, "known_errors": ["This sort missed our check against the temperatures at which chlorosilanes and TiCl₄ begin to etch fluoride powders, which tests only an order. Over 17 cases, the energy of an atom's whole removal from one flat face in r²SCAN+rVV10 put 28 of 38 like pairs (74%) in the measured order, where the mark was 75% and chance gives 50%. Those cases rest on seven slabs, and no other ligand or sort of surface was tested.", "A search with twice the effort and another seed led DFT to a form of one of the changed surfaces over 0.1 eV lower in 11 of 46 repeated cases (by up to 1.33 eV). Those repeats were made without any deeper search. On halides, slabs with 1.5 to 2.1 times the atoms changed 12 cases' energies by 0.076 eV on average (2.1% of their mean size), and by at most 0.22. VASP, on the same structures and where it found the same total moments, changed 26 cases' energies by 0.035 eV on average (1.3% of their mean size), and by at most 0.18. A finer k-mesh changed 24 cases' energies by 0.007 eV on average (0.2% of their mean size), and by at most 0.08.", "With two or more ligands on the atom, one search alone can miss a far lower form. ", "Molecules and crystals passed our check of the changes between like cases, against measured or tabulated enthalpies, which include the vibrations that these energies lack. r²SCAN+rVV10's mean errors, with their shares of the enthalpies' mean size, were 0.17 eV (5%) for 19 sublimations of halides, 0.10 eV (9%) for 13 gaseous dimers and adducts, 0.31 eV (33%) for 9 gas reactions that each exchange two to four F for Cl (half of it from InF₃ alone) and 0.33 eV (35%) for 4 reactions that form gaseous acetylacetonates. In the first two groups its values mostly lie above the enthalpies. On r²SCAN+rVV10's structures the four shares were 4, 8, 50 and 52% in HSE06-D3(BJ); 11, 10, 39 and 46% in rev-vdW-DF2; 43, 42, 41 and 53% in RPBE; 4, 5, 35 and 24% in ωB97M-V.", "Energies are electronic ones, extrapolated to no smearing, with no zero-point, thermal or entropy terms and no spin–orbit coupling. They hold for this slab and coverage, and the slab's size wasn't varied for this case.", "These are differences between minima. No barrier was calculated, nor any decomposition of the ligands, and each gas is the one written molecule, though some would condense or form larger ones."], "values": [{"quantity": "energy to take up the last ligand from its acid", "definition": "[the surface with 1 Cl on its Al atom and 1 F fewer] + HCl → [the surface with 2 Cl on its Al atom and 2 F fewer] + HF", "eV": {"r²SCAN+rVV10": 0.78, "HSE06-D3(BJ)": 0.71, "rev-vdW-DF2": 0.77, "RPBE": 0.99, "ωB97M-V": 0.76}, "agreement": "The 4 methods with dispersion agree on the sign, and span 0.07 eV, or 9% of r²SCAN+rVV10's value. RPBE, without dispersion, has the same sign as r²SCAN+rVV10."}, {"quantity": "energy for the atom to leave with its ligands", "definition": "[the surface with 2 Cl on its Al atom and 2 F fewer] → [the surface without its Al atom and 3 F] + AlFCl₂", "eV": {"r²SCAN+rVV10": 3.66, "HSE06-D3(BJ)": 3.32, "rev-vdW-DF2": 2.95, "RPBE": 1.28, "ωB97M-V": 3.49}, "agreement": "The 4 methods with dispersion agree on the sign, and span 0.71 eV, or 19% of r²SCAN+rVV10's value. RPBE, without dispersion, has the same sign as r²SCAN+rVV10."}, {"quantity": "energy for the atom to leave as its plain halide", "definition": "[the starting surface] → [the surface without its Al atom and 3 F] + AlF₃", "eV": {"r²SCAN+rVV10": 4.28, "HSE06-D3(BJ)": 3.91, "rev-vdW-DF2": 3.52, "RPBE": 2.24, "ωB97M-V": 4.06}, "agreement": "The 4 methods with dispersion agree on the sign, and span 0.76 eV, or 18% of r²SCAN+rVV10's value. RPBE, without dispersion, has the same sign as r²SCAN+rVV10."}, {"quantity": "energy of the whole removal from this site", "definition": "[the starting surface] + 2 HCl → [the surface without its Al atom and 3 F] + AlFCl₂ + 2 HF", "eV": {"r²SCAN+rVV10": 4.72, "HSE06-D3(BJ)": 4.22, "rev-vdW-DF2": 4.0, "RPBE": 2.64, "ωB97M-V": 4.49}, "agreement": "The 4 methods with dispersion agree on the sign, and span 0.72 eV, or 15% of r²SCAN+rVV10's value. RPBE, without dispersion, has the same sign as r²SCAN+rVV10."}, {"quantity": "energy of the vacancy's healing", "definition": "[the surface without its Al atom and 3 F] → [the surface without its Al atom and 3 F, with its other metal atoms free to change sites]", "eV": {"HSE06-D3(BJ)": -0.85, "rev-vdW-DF2": -0.84, "RPBE": -0.67, "ωB97M-V": -0.92}}, {"quantity": "energy of the whole removal from the bulk crystal", "definition": "[one Al atom's share of the bulk crystal] + 2 HCl → AlFCl₂ + 2 HF", "eV": {"r²SCAN+rVV10": 3.87, "HSE06-D3(BJ)": 3.45, "rev-vdW-DF2": 3.31, "RPBE": 2.21, "ωB97M-V": 3.68}, "agreement": "The 4 methods with dispersion agree on the sign, and span 0.56 eV, or 14% of r²SCAN+rVV10's value. RPBE, without dispersion, has the same sign as r²SCAN+rVV10."}, {"quantity": "dimerisation energy of the product", "definition": "2 AlFCl₂ → (AlFCl₂)₂", "eV": {"r²SCAN+rVV10": -2.11, "HSE06-D3(BJ)": -1.98, "rev-vdW-DF2": -1.8, "RPBE": -1.43, "ωB97M-V": -2.01}, "agreement": "The 4 methods with dispersion agree on the sign, and span 0.31 eV, or 15% of r²SCAN+rVV10's value. RPBE, without dispersion, has the same sign as r²SCAN+rVV10."}, {"quantity": "energy to take up the last ligand from another reagent", "definition": "[the surface with 1 Cl on its Al atom and 1 F fewer] + SiCl₄ → [the surface with 2 Cl on its Al atom and 2 F fewer] + SiFCl₃", "eV": {"r²SCAN+rVV10": 0.24, "HSE06-D3(BJ)": 0.28, "rev-vdW-DF2": 0.29, "RPBE": 0.53, "ωB97M-V": 0.24}, "agreement": "The 4 methods with dispersion agree on the sign, and span 0.05 eV, or 21% of r²SCAN+rVV10's value. RPBE, without dispersion, has the same sign as r²SCAN+rVV10."}, {"quantity": "energy of the whole removal from this site by that reagent", "definition": "[the starting surface] + 2 SiCl₄ → [the surface without its Al atom and 3 F] + AlFCl₂ + 2 SiFCl₃", "eV": {"r²SCAN+rVV10": 3.63, "HSE06-D3(BJ)": 3.35, "rev-vdW-DF2": 3.04, "RPBE": 1.71, "ωB97M-V": 3.44}, "agreement": "The 4 methods with dispersion agree on the sign, and span 0.59 eV, or 16% of r²SCAN+rVV10's value. RPBE, without dispersion, has the same sign as r²SCAN+rVV10."}], "notes": ["In the search for the surface with 2 Cl on its Al atom and 2 F fewer, the learned potential met a form 0.60 eV below its own lowest, in which a ligand was no longer bonded to the reacting atom, and which DFT didn't calculate. That form was passed over, so the state may be metastable.", "The energies of leaving and removal are to the vacancy at the atom's own site. Adding the energy of healing gives them once its neighbours have moved."], "states": {"about": "All of these are r²SCAN+rVV10's, unless a key names another method. An atom's number is its place in the cell, and a bonded neighbour is any atom within about 1.3 times the sum of the covalent radii. A slab's gap and edges are those of the whole thin slab at its k-points, surface states and underside included, so they aren't the material's own. Where a molecule has no bound empty level, its LUMO is a state of its box. The dipole is the whole cell's, and is positive where its positive end is on top. Numbers differ from state to state. Positions are those of the reacting atom, its ligands and their bonded neighbours, or of the atoms around a vacancy, with the vacuum along +z.", "each": [{"state": "the starting surface", "formula": "Al₃₂F₉₆", "bonded_neighbours_Å": {"Al32": "F117 1.64, F90 1.76, F87 1.79, F86 1.81, F102 1.83"}, "bonds_that_tie_it_to_the_surface_Å": {"Al32": [1.76, 1.79, 1.81, 1.83]}, "bader_charges_e": {"Al32": 2.65}, "gap_eV": {"r²SCAN+rVV10": 7.12, "HSE06-D3(BJ)": 8.54}, "band_edges_from_the_vacuum_eV": {"r²SCAN+rVV10": {"highest_filled": -10.54, "lowest_empty": -3.43}, "HSE06-D3(BJ)": {"highest_filled": -11.74, "lowest_empty": -3.2}}, "dipole_e_Å": 0.0, "positions_Å": "Al32 2.21 5.83 14.37; F86 1.20 7.26 14.83; F87 0.74 5.15 13.60; F90 2.78 6.72 12.96; F102 3.07 4.34 13.75; F117 3.17 5.92 15.69"}, {"state": "the surface with 1 Cl on its Al atom and 1 F fewer", "formula": "Al₃₂ClF₉₅", "other_starts_relaxed_by_dft_lie_higher_by_eV": [0.0], "bonded_neighbours_Å": {"Al32": "F90 1.76, F87 1.80, F86 1.81, F116 1.83, Cl128 2.10"}, "bonds_that_tie_it_to_the_surface_Å": {"Al32": [1.76, 1.8, 1.81, 1.83]}, "ligands'_bonds_to_metal_atoms_Å": ["Cl: Cl128–Al32 2.10"], "rise_from_its_starting_place_Å": 0.0, "bader_charges_e": {"Al32": 2.61, "Cl128": -0.8}, "gap_eV": {"r²SCAN+rVV10": 5.79, "HSE06-D3(BJ)": 6.71}, "dipole_e_Å": 0.05}, {"state": "the surface with 2 Cl on its Al atom and 2 F fewer", "formula": "Al₃₂Cl₂F₉₄", "other_starts_relaxed_by_dft_lie_higher_by_eV": [0.0, 0.13, 0.29], "bonded_neighbours_Å": {"Al32": "F89 1.76, F86 1.79, F115 1.79, Cl128 2.19, Cl127 2.26"}, "bonds_that_tie_it_to_the_surface_Å": {"Al32": [1.76, 1.79, 1.79]}, "ligands'_bonds_to_metal_atoms_Å": ["Cl: Cl127–Al30 2.38, Cl127–Al32 2.26", "Cl: Cl128–Al24 2.64, Cl128–Al32 2.19"], "rise_from_its_starting_place_Å": -0.05, "bader_charges_e": {"Al32": 2.58, "Cl127": -0.81, "Cl128": -0.79, "sum over the ligands": -1.6}, "gap_eV": {"r²SCAN+rVV10": 6.47, "HSE06-D3(BJ)": 7.43}, "band_edges_from_the_vacuum_eV": {"r²SCAN+rVV10": {"highest_filled": -9.6, "lowest_empty": -3.12}, "HSE06-D3(BJ)": {"highest_filled": -10.34, "lowest_empty": -2.9}}, "dipole_e_Å": 0.27, "positions_Å": "Al24 3.83 2.87 14.29; Al30 0.08 8.82 14.38; Al32 2.32 5.59 14.32; F86 0.75 5.14 13.60; F89 2.80 6.72 13.05; F115 3.00 4.24 13.36; Cl127 1.37 7.22 15.56; Cl128 3.85 5.05 15.79"}, {"state": "HCl", "formula": "HCl", "bonded_neighbours_Å": {"H1": "Cl2 1.28"}, "bader_charges_e": {"H1": 0.29, "Cl2": -0.29}}, {"state": "HF", "formula": "HF", "bonded_neighbours_Å": {"H1": "F2 0.92"}, "bader_charges_e": {"H1": 0.72, "F2": -0.72}}, {"state": "the surface without its Al atom and 3 F", "formula": "Al₃₁F₉₃", "other_starts_relaxed_by_dft_lie_higher_by_eV": [0.06, 0.1, 0.26, 0.53], "bonded_neighbours_Å": {"F113": "Al21 1.68", "F85": "Al16 1.67", "Al21": "F113 1.68, F88 1.82, F90 1.83, F87 1.83, F101 1.85, F89 1.87", "Al30": "F112 1.61, F73 1.71, F83 1.71, F108 1.75", "Al24": "F116 1.61, F106 1.71, F98 1.71, F104 1.71"}, "gap_eV": {"r²SCAN+rVV10": 6.67, "HSE06-D3(BJ)": 8.06}, "dipole_e_Å": 0.44, "positions_Å": "Al21 15.94 7.26 12.10; Al24 15.96 2.72 14.42; Al30 12.26 8.63 14.19; F85 12.39 5.20 13.55; F113 14.55 6.82 12.94"}, {"state": "AlFCl₂", "formula": "AlCl₂F", "bonded_neighbours_Å": {"Al1": "F2 1.63, Cl4 2.06, Cl3 2.06"}, "bader_charges_e": {"Al1": 2.5, "F2": -0.87, "Cl3": -0.81, "Cl4": -0.81}, "homo_lumo_gap_eV": {"r²SCAN+rVV10": 6.73, "HSE06-D3(BJ)": 7.37}, "positions_Å": "Al1 8.07 8.00 8.28; F2 7.46 8.01 6.76; Cl3 8.34 6.20 9.24; Cl4 8.53 9.80 9.18"}, {"state": "AlF₃", "formula": "AlF₃", "bonded_neighbours_Å": {"Al1": "F4 1.63, F3 1.63, F2 1.63"}, "bader_charges_e": {"Al1": 2.6, "F4": -0.87}}, {"state": "the surface without its Al atom and 3 F, with its other metal atoms free to change sites", "formula": "Al₃₁F₉₃", "other_starts_relaxed_by_dft_lie_higher_by_eV": [0.0, 0.1], "bonded_neighbours_Å": {"F88": "Al30 1.76, Al21 1.79", "F85": "Al16 1.80, Al30 1.84", "Al30": "F113 1.63, F88 1.76, F73 1.78, F85 1.84, F83 1.87", "F100": "Al24 1.64", "Al27": "F111 1.62, F108 1.68, F109 1.72, F107 1.72"}, "gap_eV": {"r²SCAN+rVV10": 6.77, "HSE06-D3(BJ)": 8.18}, "dipole_e_Å": 0.13}, {"state": "(AlFCl₂)₂", "formula": "Al₂Cl₄F₂", "bonded_neighbours_Å": {"Al1": "F6 1.80, F2 1.80, Cl4 2.06, Cl3 2.06", "Al5": "F2 1.80, F6 1.80, Cl8 2.06, Cl7 2.06"}, "bader_charges_e": {"Al1": 2.53, "Al5": 2.53, "F6": -0.91, "Cl8": -0.81}}, {"state": "SiCl₄", "formula": "SiCl₄", "bonded_neighbours_Å": {"Si1": "Cl3 2.02, Cl2 2.02, Cl5 2.02, Cl4 2.02"}, "bader_charges_e": {"Si1": 3.03, "Cl5": -0.76}}, {"state": "SiFCl₃", "formula": "SiCl₃F", "bonded_neighbours_Å": {"Si1": "F2 1.57, Cl3 2.01, Cl4 2.01, Cl5 2.01"}, "bader_charges_e": {"Si1": 3.14, "F2": -0.86, "Cl5": -0.76}}]}, "run_times": ["r²SCAN+rVV10 relaxation in our DFT code, with the learned potential PET-MAD choosing the steps, 15 runs (124 to 128 atoms): 43 to 155 s each on 16 vCPUs (AMD EPYC, Intel Xeon).", "r²SCAN+rVV10 single point in our DFT code, with a search for lower electronic states, 15 runs (124 to 128 atoms): 50 to 147 s each on 16 vCPUs (AMD EPYC, Intel Xeon).", "search for low forms with the learned potential PET-MAD and D3(BJ), 7 runs (124 to 128 atoms): 925 to 3,736 s each on 16 vCPUs (AMD EPYC, Intel Xeon).", "search for low forms with the learned potential PET-MAD and D3(BJ) (128 atoms): 2,065 s on 32 vCPUs (Intel Xeon).", "rev-vdW-DF2 single point in our DFT code, with a search for lower electronic states, 5 runs (124 to 128 atoms): 34 to 190 s each on 16 vCPUs (AMD EPYC, Intel Xeon).", "RPBE single point in our DFT code, with a search for lower electronic states, 5 runs (124 to 128 atoms): 24 to 78 s each on 16 vCPUs (AMD EPYC, Intel Xeon).", "HSE06-D3(BJ) single point in our DFT code, with a search for lower electronic states, 4 runs (124 to 128 atoms): 11 to 12 s each on one H200.", "ωB97M-V single point in our DFT code, with a search for lower electronic states, 4 runs (124 to 128 atoms): 23 to 42 s each on one H200.", "HSE06-D3(BJ) single point in our DFT code, with a search for lower electronic states (128 atoms): 284 s on 16 vCPUs (Intel Xeon).", "ωB97M-V single point in our DFT code, with a search for lower electronic states (128 atoms): 524 s on 16 vCPUs (AMD EPYC).", "search for a molecule's low forms with the learned potential OrbMol-v2, 7 runs (2 to 7 atoms): 9 to 21 s each on 8 vCPUs (AMD EPYC).", "r²SCAN+rVV10 relaxation of a molecule in our DFT code, with the learned potential OrbMol-v2 choosing the steps, 7 runs (2 to 8 atoms): 12 to 19 s each on 16 vCPUs (AMD EPYC).", "r²SCAN+rVV10 single point of a molecule in our DFT code, with a search for lower electronic states, 7 runs (2 to 8 atoms): 29 to 37 s each on 8 vCPUs (AMD EPYC).", "rev-vdW-DF2 single point of a molecule in our DFT code, with a search for lower electronic states, 7 runs (2 to 8 atoms): 18 to 26 s each on 8 vCPUs (AMD EPYC).", "RPBE single point of a molecule in our DFT code, with a search for lower electronic states, 7 runs (2 to 8 atoms): 9 to 12 s each on 8 vCPUs (AMD EPYC).", "HSE06-D3(BJ) single point of a molecule in our DFT code, with a search for lower electronic states, 6 runs (2 to 5 atoms): 17 to 28 s each on 8 vCPUs (AMD EPYC).", "ωB97M-V single point of a molecule in our DFT code, with a search for lower electronic states, 6 runs (2 to 5 atoms): 56 to 99 s each on 8 vCPUs (AMD EPYC).", "HSE06-D3(BJ) single point of a molecule in our DFT code, with a search for lower electronic states (8 atoms): 12 s on one H200.", "ωB97M-V single point of a molecule in our DFT code, with a search for lower electronic states (8 atoms): 17 s on one H100.", "r²SCAN+rVV10 single point of the bulk crystal in our DFT code, with a search for lower electronic states (8 atoms): 4 s on 16 vCPUs (AMD EPYC).", "rev-vdW-DF2 single point of the bulk crystal in our DFT code, with a search for lower electronic states (8 atoms): 4 s on 16 vCPUs (AMD EPYC).", "RPBE single point of the bulk crystal in our DFT code, with a search for lower electronic states (8 atoms): 3 s on 16 vCPUs (AMD EPYC).", "HSE06-D3(BJ) single point of the bulk crystal in our DFT code, with a search for lower electronic states (8 atoms): 42 s on 16 vCPUs (AMD EPYC).", "ωB97M-V single point of the bulk crystal in our DFT code, with a search for lower electronic states (8 atoms): 23 s on one H200."]}